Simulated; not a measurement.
{"formula": "MgZn2N2", "space_group": "P-3m1", "property": "effective masses", "method": {"name": "r²SCAN without spin–orbit coupling or phonons, as the bare bands' conductivity masses, averaged over each edge's carriers at 300 K", "program": "The DFT code and BoltzTraP2 26.3.1"}, "notes": ["A carrier's mass is the harmonic mean over directions.", "The distance to the next band is the least at one k-point, among the states within 0.1 eV of the edge."], "caution": "Some of these results are doubtful; see the notes after them.", "structure": {"cell": {"a": 3.309, "c": 5.728}, "sites": [["Mg", "1a", 0, 0, 0], ["Zn", "2d", "1/3", "2/3", 0.3478], ["N", "2d", "1/3", "2/3", 0.7664]], "relaxed_in": "r²SCAN", "starting_structure": "a calculated one from the Alexandria database"}, "values": {"electron_mass_mₑ": 0.12, "electron_masses_by_direction_mₑ": {"in the ab plane": 0.12, "along c": 0.11}, "electron_density_of_states_mass_mₑ": 0.11, "effective_density_of_conduction_states_at_300_K_per_cm3": 9.2e+17, "conduction_bottom_at": "Γ", "distance_to_the_next_conduction_band_eV": 3.02, "hole_mass_mₑ": 1.1, "hole_masses_by_direction_mₑ": {"in the ab plane": 0.84, "along c": 3.0}, "hole_density_of_states_mass_mₑ": 2.0, "effective_density_of_valence_states_at_300_K_per_cm3": 7.1e+19, "valence_top_at": "Γ", "distance_to_the_next_valence_band_eV": 0.0}, "ground_state": {"method": "r²SCAN", "program": "dft", "energy_above_hull_meV_per_atom": 30, "magnetic_order": "none"}, "notes_on_the_results": {"notes": ["Two bands meet at the valence top.", "The gap of these bands, 0.69 eV, is well under HSE06's with spin–orbit coupling, 1.44, so a light band's mass is probably too light.", "The remaining notes are on the crystal's structure and ground state.", "At its size, the gap in r²SCAN is typically 20 to 40% too narrow, by our tests, and can be under half the real one."], "on_the_method": {"known_error": "These bands' gap is far from HSE06's, which our tests don't cover, and a light band's mass can then be off by a factor of two or more."}}, "run_times": {"this_property": ["r²SCAN single point with band energies, 5 runs (5 atoms, 450 k-points): from 3 s (bands at 107 k-points) to 7 s (bands at 320 k-points) on 4 vCPUs (AMD EPYC), summing to 24 s.", "BoltzTraP2, band interpolation and Boltzmann transport (5 atoms, 5 bands, 281 irreducible k-points): 10 s on 4 vCPUs (Intel Xeon).", "Together these used 2.3 vCPU-minutes."]}}